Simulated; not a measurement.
{"formula": "Hf3MnCo2", "space_group": "P4/mmm", "property": "electric field gradients and quadrupole couplings", "method": {"name": "r²SCAN", "program": "dft", "known_error": "In our tests on 74 crystals, none a known magnet or with a U, 83 quadrupole couplings lay typically 10% from the measured ones, but small ones can be far off, and in four salts with nearly degenerate d orbitals Fe's Mössbauer splittings were mostly 1.6 to 3 times too large."}, "notes": ["The gradients are for atoms at rest. Vzz is the tensor's principal value of largest size. A coupling is the size of eQVzz/h, for the isotope's tabulated quadrupole moment Q (Stone, IAEA, INDC(NDS)-0833, 2021). A site's number counts its element's sites in the structure's order.", "Spin–orbit coupling is left out, which can move the gradients at and beside Hf. In our tests it moved some heavy elements' by next to nothing, and Bi's in Bi₂Se₃ by over half.", "The gradients are those of the magnetic state, whose order, uneven filling of the orbitals or slight distortion can give a site a gradient or an asymmetry that the structure's symmetry forbids. Where it makes a site's atoms differ, the largest is given. An NQR line leaves out the hyperfine field of that order, which would split it.", "The remaining notes are on the crystal's structure and ground state.", "r²SCAN puts the magnetic metals Cr, Fe and Co too low in energy beside many of their compounds, so one that has been made can seem unstable, most of all where that element is among its competing phases.", "r²SCAN can give a metal moments that are too large, or that the real one lacks, and can choose the wrong order."], "caution": "Some of these results are doubtful; see the notes after them.", "values": {"sites": {"Hf1": {"Vzz_1e21_V_per_m2": 0.84, "asymmetry": 0.0, "isotope": "177Hf", "quadrupole_coupling_size_MHz": 68.6, "highest_NQR_line_MHz": 14.7}, "Hf2": {"Vzz_1e21_V_per_m2": 1.15, "asymmetry": 0.0, "isotope": "177Hf", "quadrupole_coupling_size_MHz": 94.0, "highest_NQR_line_MHz": 20.1}, "Mn": {"Vzz_1e21_V_per_m2": 2.02, "asymmetry": 0.0, "isotope": "55Mn", "quadrupole_coupling_size_MHz": 16.1, "highest_NQR_line_MHz": 4.82}, "Co": {"Vzz_1e21_V_per_m2": -1.31, "asymmetry": 0.0, "Vzz_axis": "along c", "isotope": "59Co", "quadrupole_coupling_size_MHz": 13.3, "highest_NQR_line_MHz": 2.85}}}, "structure": {"cell": {"a": 3.151, "c": 9.498}, "sites": [["Hf", "1a", 0, 0, 0], ["Hf", "2g", 0, 0, 0.3378], ["Mn", "1d", 0.5, 0.5, 0.5], ["Co", "2h", 0.5, 0.5, 0.1652]], "relaxed_in": "r²SCAN", "starting_structure": "a calculated one from the Alexandria database"}, "ground_state": {"method": "r²SCAN", "program": "dft", "energy_above_hull_meV_per_atom": 47, "magnetic_order": "ferrimagnetic"}, "notes_on_the_results": {"notes": ["By Löwdin's projections, Co's d orbitals hold 7.80 electrons, and dxy + dx²−y² − (dxz + dyz)/2 − dz² is 0.00, with z along the axis of Vzz. These counts move charge from anions to cations, so they compare only between sites with like neighbours, and to about 0.03 electron. A positive imbalance makes Vzz more positive, but uneven p orbitals, which aren't counted, often outweigh it.", "At Hf1, Hf2 and Mn, a coarser mesh of k-points may change the gradient by up to a quarter, or by 0.04 × 10²¹ V/m² where it is small."]}, "run_times": {"this_property": ["r²SCAN single point with electric field gradients, 2 runs (6 atoms, spin-polarised): 47 s (1,960 k-points) and 89 s (3,888 k-points) on 16 vCPUs (AMD EPYC).", "r²SCAN single point (6 atoms, 968 k-points, spin-polarised): 92 s on 4 vCPUs (AMD EPYC).", "Together these used 42 vCPU-minutes."]}}